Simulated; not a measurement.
{"formula": "HfCo2B2", "space_group": "I4/mmm", "property": "optical response and colour of a metal", "method": {"name": "r²SCAN", "program": "dft", "known_error": "In our tests on 21 metals, its reflectance near 633 nm missed the measured one by 4 percentage points in the median, but by 19 to 28 in copper, TiN and AuAl₂, and in an earlier test by 38 in VN."}, "notes": ["The spectrum is that of independent particles, without local fields or spin–orbit coupling. The free electrons' damping isn't calculated, but taken as 0.1 eV. The transitions between bands are smeared by 0.1 eV, and their lifetimes, which would smooth peaks and dips, are left out.", "A reflectance is a flat surface's at normal incidence, and the colour is that of its mirror reflection in daylight. They and ε are means over polarisations. The film is free-standing and has that mean ε, and the sunlight is AM1.5G. The sphere is far smaller than the wavelength, and a value for a range is a mean over photon energy.", "The lowest plasmon is taken as the first energy at which ε₁ rises through zero with an ε₂ under 2, or under 5 if that zero is sharp. The strongest peak of energy loss can lie far higher. Over 8 eV ε₁ often grazes zero, so the plasmon can be many eV wide, and another zero could have counted. Its energy hasn't been tested against measurement.", "The remaining notes are on the crystal's structure and ground state.", "r²SCAN puts the magnetic metals Cr, Fe and Co too low in energy beside many of their compounds, so one that has been made can seem unstable, most of all where that element is among its competing phases."], "structure": {"cell": {"a": 3.437, "c": 8.464}, "sites": [["Hf", "2a", 0, 0, 0], ["Co", "4d", 0, 0.5, 0.25], ["B", "4e", 0, 0, 0.3836]], "relaxed_in": "r²SCAN", "starting_structure": "a calculated one from the Open Quantum Materials Database"}, "values": {"unscreened_plasma_energy_of_free_electrons_eV": 5.87, "least_unscreened_plasma_energy_over_polarisations_eV": 4.8, "polarisation_of_plasmon_and_onset": "along c", "lowest_plasmon_eV": 20.27, "interband_onset_eV": null, "reflectance_percent": {"450 nm": 49, "550 nm": 57, "633 nm": 61, "650 nm": 61}, "permittivity_at_633_nm": {"ε1": 0.77, "ε2": 26}, "interband_ε2": {"0.5 eV": 25, "0.75 eV": 18, "1 eV": 17, "1.25 eV": 20, "1.5 eV": 20, "2 eV": 25, "3 eV": 9.8, "5 eV": 9.6}, "colour_CIELAB": {"L*": 80, "a*": 1, "b*": 7, "C*": 7}, "sunlight_absorbed_by_an_opaque_piece_percent": 40, "daylight_through_a_10_nm_film_percent": 21, "width_of_hyperbolic_range_eV": 0.0, "absorption_of_a_small_sphere_in_water_um2_per_um3": {"400 to 700 nm": 18, "700 to 1350 nm": 4.3}, "mean_interband_ε2_from_800_to_2500_nm": 19}, "ground_state": {"method": "r²SCAN", "program": "dft", "energy_above_hull_meV_per_atom": 14, "magnetic_order": "none"}, "notes_on_the_results": {"notes": ["The free electrons' plasma energy is 5.87 eV (4.8 across c and 7.6 along c). The plasmon is given for light polarised along c, where the crystal conducts best. That polarisation's ε₁ first rises through zero at 2.36 eV, but with an ε₂ of 7.7 that is too damped to count as a plasmon. The lowest zero that is sharp, or has little loss, is the plasmon at 20.27 eV.", "Up to 8 eV, the mean ε₂ of the transitions between bands has local peaks of 25 at 2.0 eV and 9.8 at 5.0 eV. For light polarised along c, the ε₂ of the transitions between bands is already over 1 at 0.3 eV, the lowest energy that is looked at, so no onset is given. A clear window, in which it stays under 1 just above the plasmon, is looked for only where the plasmon lies under 5 eV.", "At 633 nm, by axis, ε is 4.9 + 35i across c and −7.5 + 8.0i along c. Depending on the polarisation, it reflects 60% across c and 64% along c, a contrast of 4 points.", "The absorption of a small sphere of it in water has no strong, clear peak between 0.5 and 5 eV, but rises to 41 μm² per μm³ by 5 eV. The sphere's plasmon needs ε₁ near −3.5 and a small ε₂.", "From 0.90 eV to 2.03 eV, ε₁ is negative for one polarisation and positive for another, and that is the widest of several such stretches. But to count as hyperbolic it has to be larger in size than ε₂ in both, and no such range is 0.05 eV wide. Within that stretch it comes nearest at 1.52 eV, where ε is 14 + 25i across c and −20 + 13i along c."]}, "run_times": {"this_property": ["r²SCAN single point with independent-particle optics (5 atoms, 1,125 k-points, 67 bands, k·p interpolation between the k-points): 41 s on 4 vCPUs (AMD EPYC)."]}}